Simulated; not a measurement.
{"title": "On bare CoO(100), Al(CH₃)₃ converts the oxide: one Co atom leaves with CH₃ ligands, and the rest of the reagent stays", "sort": "conversion", "process": "A model of a step in thermal atomic layer etching. Materials and reagents are varied systematically, so this pair needn't be a known or workable etch.", "surface": "bare CoO(100). The reacting atom is one of the top Co atoms, chosen for its low coordination. It starts with 5 O as neighbours.", "notation": "Each energy is that of its equation's right side less the left, so it's negative where energy is released. What isn't in square brackets is a gas.", "series": [{"series": "On oxides, Al(CH₃)₃ converts the oxide: a metal atom leaves with CH₃ ligands, and the rest of the reagent stays", "what_changes": "the surface", "here": "bare CoO(100)"}, {"series": "On the (100) face of a rock-salt oxide, Al(CH₃)₃ converts the oxide: a metal atom leaves with CH₃ ligands, and the rest of the reagent stays", "what_changes": "the compound", "here": "CoO"}, {"series": "On bare CoO(100), a reagent converts the oxide: one Co atom leaves with CH₃ ligands, and the rest of the reagent stays", "what_changes": "the reagent", "here": "Al(CH₃)₃"}, {"series": "On bare CoO(100), M(CH₃)₃ converts the oxide: one Co atom leaves with CH₃ ligands, and the rest of the reagent stays", "what_changes": "the central atom M", "here": "Al"}], "method": {"slab": "The slab was cut from the crystal, at r²SCAN+rVV10's lattice, as a stoichiometric and nonpolar one whose ending the learned potential PET-MAD chose. Both its sides were relaxed in r²SCAN+rVV10 before its lowest atoms were held. Its ions start in high spin, in an antiferromagnetic order. The searches for lower electronic states keep that order, and no Hubbard U is used. For this record DFT relaxed all but the 32 held atoms of the slab's 128 (Co₆₄O₆₄), in a periodic cell of 11.94 by 12.27 Å at 76° (1.42 nm²) that is 25 Å high.", "dft": "Plane-wave PAW DFT in our DFT code, with a cutoff of 570 eV (around which the plane waves fade out), the Γ point alone, Gaussian smearing of 0.02 eV and a dipole correction. Each gas is one molecule in a box, at the same cutoff. Structures were converged on r²SCAN+rVV10's own forces, to 0.03 eV/Å unless a doubt says otherwise, by our optimiser, in which a learned potential only chooses the next point. Each energy is then a single point with a search for lower electronic states, magnetic ones included. The values in HSE06-D3(BJ), rev-vdW-DF2 and RPBE are such single points on r²SCAN+rVV10's structures, and not those methods' own minima or saddles. RPBE has no dispersion term, so can put a state that dispersion binds, as it does a large adsorbed molecule, far too high. The values on a finer k-mesh are single points on the same structures.", "search": "Each changed surface was searched with the potential PET-MAD-S 1.6, learned from r²SCAN without spin, with D3(BJ) added, in 432 relaxations from random starts, short hot dynamics, ligands placed anew and hops of anions. That potential was shown Mg in place of Co. The lowest forms were then annealed and ranked again by a second learned potential, for further starts. Only forms in which every ligand is whole and bonded to some metal atom or the new centre, and no other metal atom has moved by over 1.6 Å, were counted. Those counts include a deeper search, from new starts and with more moves of anions, for the surface with 1 Al in place of its Co atom, and 1 CH₃ adsorbed. Molecules' shapes and spins were searched with the learned potential OrbMol-v2. DFT relaxed the lowest one or few of each, and its own lowest is given. A lower form may exist."}, "known_errors": ["This sort of step hasn't been checked against measurements on surfaces.", "A search with twice the effort and another seed led DFT to a form of one of the changed surfaces over 0.1 eV lower in 11 of 46 repeated cases (by up to 1.33 eV). Those repeats were made without any deeper search. On halides, slabs with 1.5 to 2.1 times the atoms changed 12 cases' energies by 0.076 eV on average (2.1% of their mean size), and by at most 0.22. VASP, on the same structures and where it found the same total moments, changed 26 cases' energies by 0.035 eV on average (1.3% of their mean size), and by at most 0.18. A finer k-mesh changed 24 cases' energies by 0.007 eV on average (0.2% of their mean size), and by at most 0.08.", "With two or more ligands on the atom, one search alone can miss a far lower form. ", "Molecules and crystals passed our check of the changes between like cases, against measured or tabulated enthalpies, which include the vibrations that these energies lack. r²SCAN+rVV10's mean errors, with their shares of the enthalpies' mean size, were 0.17 eV (5%) for 19 sublimations of halides, 0.10 eV (9%) for 13 gaseous dimers and adducts, 0.31 eV (33%) for 9 gas reactions that each exchange two to four F for Cl (half of it from InF₃ alone) and 0.33 eV (35%) for 4 reactions that form gaseous acetylacetonates. In the first two groups its values mostly lie above the enthalpies. On r²SCAN+rVV10's structures the four shares were 4, 8, 50 and 52% in HSE06-D3(BJ); 11, 10, 39 and 46% in rev-vdW-DF2; 43, 42, 41 and 53% in RPBE; 4, 5, 35 and 24% in ωB97M-V.", "Energies are electronic ones, extrapolated to no smearing, with no zero-point, thermal or entropy terms and no spin–orbit coupling. They hold for this slab and coverage, and the slab's size wasn't varied for this case.", "These are differences between minima. No barrier was calculated, nor any decomposition of the ligands, and each gas is the one written molecule, though some would condense or form larger ones.", "A conversion counts from the free reagent and the bare surface, so it includes the binding of all that stays. The merely adsorbed reagent may lie far lower, so a negative value doesn't show that the oxide is etched."], "values": [{"quantity": "energy of the conversion", "definition": "[the starting surface] + Al(CH₃)₃ → [the surface with 1 Al in place of its Co atom, and 1 CH₃ adsorbed] + Co(CH₃)₂", "eV": {"r²SCAN+rVV10": -0.09, "HSE06-D3(BJ)": -0.11, "rev-vdW-DF2": -0.24, "RPBE": -0.12, "r²SCAN+rVV10 on a finer k-mesh": -0.07}, "agreement": "The 3 methods with dispersion agree on the sign, and span 0.15 eV. RPBE, without dispersion, has the same sign as r²SCAN+rVV10."}], "notes": ["In rev-vdW-DF2 a slab has next to no gap where r²SCAN+rVV10 gives it one, so those values are less sure.", "HSE06-D3(BJ)'s values are less sure, since the program warned of the starting surface and the surface with 1 Al in place of its Co atom, and 1 CH₃ adsorbed (dispersion reference change).", "D3's coefficients for Co switch near these structures, by a step of about 0.08 eV for each such atom, so HSE06-D3(BJ)'s values, and any that build on them, are less sure."], "states": {"about": "All of these are r²SCAN+rVV10's, unless a key names another method. An atom's number is its place in the cell, and a bonded neighbour is any atom within about 1.3 times the sum of the covalent radii. Atoms' moments are Hirshfeld's. A slab's gap and edges are those of the whole thin slab at its k-points, surface states and underside included, so they aren't the material's own. Where a molecule has no bound empty level, its LUMO is a state of its box. The dipole is the whole cell's, and is positive where its positive end is on top. Numbers differ from state to state. Positions are those of the reacting atom, its ligands and their bonded neighbours, or of the atoms around a vacancy, with the vacuum along +z.", "each": [{"state": "the starting surface", "formula": "Co₆₄O₆₄", "bonded_neighbours_Å": {"Co55": "O103 2.09, O106 2.09, O81 2.10, O108 2.12, O105 2.12"}, "bonds_that_tie_it_to_the_surface_Å": {"Co55": [2.09, 2.09, 2.1, 2.12, 2.12]}, "bader_charges_e": {"Co55": 1.3}, "moments_muB": {"cell": 0.0, "Co55": 2.58, "sizes on the other Co": "2.53 to 2.58"}, "gap_eV": {"r²SCAN+rVV10": 1.05, "HSE06-D3(BJ)": 3.11}, "band_edges_from_the_vacuum_eV": {"r²SCAN+rVV10": {"highest_filled": -4.02, "lowest_empty": -2.96}, "HSE06-D3(BJ)": {"highest_filled": -5.07, "lowest_empty": -1.96}}, "dipole_e_Å": -0.01, "positions_Å": "Co55 2.99 6.04 12.30; O81 2.99 5.98 10.21; O103 1.49 7.51 12.33; O105 1.49 4.53 12.33; O106 4.48 7.51 12.33; O108 4.48 4.53 12.33"}, {"state": "Al(CH₃)₃", "formula": "AlC₃H₉", "bonded_neighbours_Å": {"Al1": "C2 1.95, C10 1.95, C6 1.95"}, "bader_charges_e": {"Al1": 2.35, "C10": -0.75}}, {"state": "the surface with 1 Al in place of its Co atom, and 1 CH₃ adsorbed", "formula": "AlCo₆₃CH₃O₆₄", "bonded_neighbours_Å": {"Al128": "C129 1.99, O102 2.03, O105 2.03, O107 2.04, O104 2.05, O80 2.09"}, "bonds_that_tie_it_to_the_surface_Å": {"Al128": [2.03, 2.03, 2.04, 2.05, 2.09]}, "ligands'_bonds_to_metal_atoms_Å": ["CH₃: C129–Al128 1.99"], "bader_charges_e": {"Al128": 2.53, "C129": -0.63, "sum over the ligands": -0.79}, "moments_muB": {"cell": -3.0, "Al128": -0.02, "sizes on the other Co": "2.53 to 2.60"}, "gap_eV": {"r²SCAN+rVV10": 1.02, "HSE06-D3(BJ)": 3.13}, "band_edges_from_the_vacuum_eV": {"r²SCAN+rVV10": {"highest_filled": -4.41, "lowest_empty": -3.39}, "HSE06-D3(BJ)": {"highest_filled": -5.53, "lowest_empty": -2.4}}, "dipole_e_Å": -0.34, "positions_Å": "O80 2.99 5.99 10.41; O102 1.55 7.44 12.27; O104 1.55 4.58 12.27; O105 4.42 7.44 12.27; O107 4.42 4.58 12.27; Al128 2.99 6.02 12.50; C129 2.99 6.05 14.49; H130 3.87 5.56 14.92; H131 2.98 7.08 14.88; H132 2.11 5.56 14.92"}, {"state": "Co(CH₃)₂", "formula": "CoC₂H₆", "other_starts_relaxed_by_dft_lie_higher_by_eV": [0.32], "bonded_neighbours_Å": {"Co1": "C2 1.95, C6 1.95"}, "bader_charges_e": {"Co1": 0.75, "C2": -0.38, "C6": -0.38}, "moments_muB": {"molecule": 3.0, "Co1": 2.64, "C2": 0.13, "C6": 0.13}, "homo_lumo_gap_eV": {"r²SCAN+rVV10": 1.98, "HSE06-D3(BJ)": 3.53}, "positions_Å": "Co1 8.54 7.53 8.53; C2 6.86 7.39 7.54; H3 6.76 6.37 7.17; H4 6.04 7.62 8.22; H5 6.85 8.09 6.70; C6 10.19 8.55 8.46; H7 10.31 9.09 9.41; H8 11.03 7.86 8.33; H9 10.18 9.27 7.64"}]}, "run_times": ["r²SCAN+rVV10 relaxation in our DFT code, with the learned potential PET-MAD choosing the steps, 2 runs (128 to 132 atoms): 1,036 to 2,170 s each on 16 vCPUs (AMD EPYC, Intel Xeon).", "r²SCAN+rVV10 single point in our DFT code, with a search for lower electronic states, 4 runs (128 to 132 atoms): 737 to 3,004 s each on 16 vCPUs (AMD EPYC).", "search for low forms with the learned potential PET-MAD and D3(BJ), 4 runs (129 to 132 atoms): 1,089 to 2,428 s each on 16 vCPUs (AMD EPYC).", "search for low forms with the learned potential PET-MAD and D3(BJ) (128 atoms): 2,340 s on 32 vCPUs (AMD EPYC).", "rev-vdW-DF2 single point in our DFT code, with a search for lower electronic states, 2 runs (128 to 132 atoms): 273 to 376 s each on 16 vCPUs (AMD EPYC).", "RPBE single point in our DFT code, with a search for lower electronic states, 2 runs (128 to 132 atoms): 831 to 866 s each on 16 vCPUs (AMD EPYC).", "HSE06-D3(BJ) single point in our DFT code, with a search for lower electronic states, 2 runs (128 to 132 atoms): 78 to 138 s each on one H200.", "search for a molecule's low forms with the learned potential OrbMol-v2, 2 runs (9 to 13 atoms): 17 to 18 s each on 8 vCPUs (AMD EPYC, Intel Xeon).", "r²SCAN+rVV10 relaxation of a molecule in our DFT code, with the learned potential OrbMol-v2 choosing the steps, 3 runs (9 to 13 atoms): 20 to 272 s each on 16 vCPUs (AMD EPYC).", "r²SCAN+rVV10 single point of a molecule in our DFT code, with a search for lower electronic states, 5 runs (9 to 13 atoms): 50 to 161 s each on 8 vCPUs (AMD EPYC, Intel Xeon).", "rev-vdW-DF2 single point of a molecule in our DFT code, with a search for lower electronic states, 2 runs (9 to 13 atoms): 33 to 61 s each on 8 vCPUs (AMD EPYC).", "RPBE single point of a molecule in our DFT code, with a search for lower electronic states, 2 runs (9 to 13 atoms): 19 to 41 s each on 8 vCPUs (AMD EPYC).", "HSE06-D3(BJ) single point of a molecule in our DFT code, with a search for lower electronic states (13 atoms): 41 s on 8 vCPUs (AMD EPYC).", "a run of our DFT code that needed more memory (13 atoms): 31 s on 8 vCPUs (AMD EPYC).", "ωB97M-V single point of a molecule in our DFT code, with a search for lower electronic states (13 atoms): 19 s on one H200.", "anneals by molecular dynamics, and relaxations with a learned potential, and not DFT (132 atoms): 124 s on one shared H100.", "HSE06-D3(BJ) single point of a molecule in our DFT code, with a search for lower electronic states (9 atoms): 18 s on one H100.", "ωB97M-V single point of a molecule in our DFT code, with a search for lower electronic states (9 atoms): 38 s on one H100."]}